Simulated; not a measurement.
{"formula": "Ti2S3", "space_group": "R-3", "property": "plasma frequency and Fermi velocity", "method": {"name": "r²SCAN", "program": "The DFT code and BoltzTraP2 26.3.1", "known_error": "In our tests on 28 metals, its plasma frequencies missed the measured ones by 13% in the median and were mostly too high, most of all in the magnets Fe and FeSn, at 1.7 and 2.6 times the measured."}, "notes": ["BoltzTraP2 interpolated the bands from 226 irreducible k-points. The sums over the Fermi surface are at 300 K, without spin–orbit coupling. The plasma frequency is Drude's, unscreened. All electrons are taken to have one mean free path λ, which isn't calculated. Correlations that make electrons heavier are left out.", "The remaining notes are on the crystal's structure and ground state.", "The crystal lies 17 meV per atom above another structure of this formula, one built by analogy with a form of Hf₂Se₃, in space group Cc."], "values": {"plasma_frequency_eV": 2.64, "rms_fermi_velocity_1e5_m_per_s": 2.85, "resistivity_times_mean_free_path_1e-16_ohm_m2": 21.0, "lowest_plasma_frequency_eV": 1.27, "highest_plasma_frequency_eV": 3.11, "resistivity_times_mean_free_path_along_best_axis_1e-16_ohm_m2": 15.5, "resistivity_times_mean_free_path_along_worst_axis_1e-16_ohm_m2": 74.8}, "structure": {"cell": {"a": 5.947, "c": 17.326}, "sites": [["Ti", "3a", 0, 0, 0], ["Ti", "3b", 0, 0, 0.5], ["Ti", "6c", 0, 0, 0.1663], ["S", "18f", -0.0005, 0.331, 0.4163]], "relaxed_in": "r²SCAN", "starting_structure": "a calculated one from the Alexandria database"}, "ground_state": {"method": "r²SCAN", "program": "dft", "energy_above_hull_meV_per_atom": 17, "magnetic_order": "none"}, "notes_on_the_results": {"notes": ["The plasma frequency is 3.11 eV in the ab plane and 1.27 along c, with a root mean square of 2.64. On their own k-mesh, these sums have 0.58 states per eV and atom at the Fermi level.", "The resistivity times λ is 15.5 × 10⁻¹⁶ Ω m² in the ab plane and 74.8 along c, with a harmonic mean of 21.0."]}, "run_times": {"this_property": ["r²SCAN single point with band energies, 3 runs (10 atoms, 320 k-points): from 8 s (bands at 78 k-points) to 13 s (bands at 320 k-points) on 16 vCPUs (AMD EPYC), summing to 33 s.", "BoltzTraP2, band interpolation and Boltzmann transport, 2 runs (10 atoms, 5 bands): 2 s (78 irreducible k-points) and 3 s (226 irreducible k-points) on 4 vCPUs (Intel Xeon).", "Together these used 9.1 vCPU-minutes."]}}